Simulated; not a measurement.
{"formula": "CeFe2P2", "space_group": "I4/mmm", "property": "a calculation that gave no result", "of": {"calculation": "the spins' linear response", "settings": {"transition": "Néel", "functional": "r2SCAN"}}, "method": {"name": "the spins' linear response, for the crystal as relaxed in r²SCAN", "program": "dft"}, "notes": ["The remaining notes are on the crystal's structure and ground state.", "r²SCAN leaves the 4f electron of trivalent Ce at the Fermi level, which can make an insulator a metal. A partly filled 4f shell has several states in r²SCAN, and a calculation can end in one that is up to 0.1 eV per atom above the lowest. r²SCAN puts the magnetic metals Cr, Fe and Co too low in energy beside many of their compounds, so one that has been made can seem unstable, most of all where that element is among its competing phases.", "In square sheets of Fe in tetrahedra, r²SCAN gives moments that are too large, and often a gap. Real crystals with such sheets are mostly metals, with smaller moments or, as in FeSe and LiFeAs, no magnetic order.", "r²SCAN can give a metal moments that are too large, or that the real one lacks, and can choose the wrong order."], "caution": "The crystal's structure or ground state is in some doubt; see the notes after the results.", "structure": {"cell": {"a": 3.828, "c": 10.26}, "sites": [["Ce", "2a", 0, 0, 0], ["Fe", "4d", 0, 0.5, 0.25], ["P", "4e", 0, 0, 0.3565]], "relaxed_in": "r²SCAN", "starting_structure": "a calculated one from the Materials Project"}, "ground_state": {"method": "r²SCAN", "program": "dft", "energy_above_hull_meV_per_atom": 28, "magnetic_order": "antiferromagnetic", "kind_of_order_is_decided_in_this_method": false}, "notes_on_the_results": {"notes": ["The calculation in r²SCAN gave no ordering temperature. The response couldn't be completed, as happens where a moment dies on the finer mesh or the state is unstable, so there are no values.", "The remaining notes are on the crystal's structure and ground state.", "The magnetic order is undecided, since the lowest states are too close to rank with confidence."]}, "run_times": {"this_calculation": ["r²SCAN single point (10 atoms, 100 k-points, spin-polarised, light settings): 1.8 min on 4 vCPUs (AMD EPYC).", "r²SCAN single point with exchange couplings, stopped by an error (10 atoms, 845 k-points, spin-polarised): 11 min on 16 vCPUs (AMD EPYC).", "Together these used 2.9 vCPU-hours."]}}